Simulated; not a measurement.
{"material": "amorphous Zr₅₈La₂₅Hf₁₇ oxide", "family": "amorphous high-κ oxides", "design": {"base": "Zr", "second": "Hf", "second_percent": 17, "third": "La", "third_percent": 25, "fourth": null, "fourth_percent": 0, "nitrogen": 0}, "nominal_atomic_percent": {"Hf": 5.91, "La": 8.7, "O": 65.22, "Zr": 20.17}, "method": "One cell of this glass, which learned potentials quenched from the melt and DFT then relaxed. One cell's values scatter about the glass's. Springs kept the hot anions from pairing. So fast a quench leaves more disorder than a real glass has, and the composition may really crystallise or unmix. VASP then calculated the cells in r²SCAN+rVV10 at one k-point, without spin. A cell counts as relaxed if no force is over 0.15 eV/Å. A learned potential proposes how the ions follow a strain or a field, and directions in which it slides are pinned. That can leave one cell's modulus a fifth too high. The moduli are Voigt's averages, an upper bound. Neighbours are counted within 1.32 times the cation's usual distance to its three nearest anions, and their means are over the cations. The mean bond length averages each kind of bond's median. The formation energy is from the elements' crystals and molecules, whose runs had their own cutoff and k-meshes, with no correction. The electrons' responses are plain r²SCAN's. The spectrum is of independent electrons on a finer mesh, with the empty bands raised by HSE06's shift. Tauc's line is fitted where α is 30,000 to 200,000 per cm, and no gap is given where it ends well below the cells' lowest transitions. The index is at 633 nm, from ε∞ in a finite field, with that spectrum's dispersion.", "check_against_measurements": {"summary": "Against measurements on dense films and bulk glasses of oxides and oxynitrides, this method's mean error, and its root-mean-square error in a change, were: density 1% low and 5% (45 cases); Young's modulus 18% low and 21% (29 cases); index 1% high and 3% (34 cases); dielectric constant κ 3% low and 37% (76 cases); Tauc gap 13% low and 23% (31 cases, and 1 with no value). Over amorphous materials of all sorts, they were 1% high and 2% for 50 bond lengths, and 1% high and 13% for 53 coordination numbers. No formation energy or thermal conductivity was compared.", "properties": {"density": {"bar": "met", "least_change_taken_as_resolved": "12%"}, "Young's modulus": {"bar": "missed, with an error in a change of 21% (23% among films), against a bar of 11% and 64% for predicting no change", "least_change_taken_as_resolved": "26%"}, "refractive index": {"bar": "missed, with an error in a change of 4.1% among films, against a bar of 3.5% and 19% for predicting no change", "least_change_taken_as_resolved": "7%"}, "dielectric constant κ": {"bar": "missed, with an error in a change of 37% (45% among films), against a bar of 15% and 90% for predicting no change", "least_change_taken_as_resolved": "57%"}, "Tauc gap": {"bar": "missed, with an error in a change of 23%, against a bar of 9% and 39% for predicting no change", "least_change_taken_as_resolved": "26%"}, "mean bond length": {"bar": "missed, with an error in a change of 2.7% among films, against a bar of 2% and 22% for predicting no change", "least_change_taken_as_resolved": "4%"}, "mean coordination number": {"bar": "missed, with an error in a change of 13% (15% among films), against a bar of 10% and 69% for predicting no change", "least_change_taken_as_resolved": "17%"}}}, "known_limit": "In the comparison with measurements, five of nine films with much La or Zr had a calculated κ of 1.6 to 1.8 times the measured one, though two of LaLuO₃ had a third too little. So a rise in κ that comes from adding either may not be real.", "atoms_in_the_cell": {"Hf": 6, "La": 8, "O": 64, "Zr": 20}, "density_g_per_cm3": 6.409, "youngs_modulus_gpa": 121.536, "mean_coordination": 6.588, "mean_bond_length_angstrom": 2.219, "formation_energy_ev_per_atom": -3.698, "static_dielectric_constant": 26.58, "refractive_index": 2.149, "tauc_gap_ev": 5.086, "bulk_modulus_gpa": 104.278, "shear_modulus_gpa": 46.539, "electronic_dielectric_constant": 4.468, "hse06_gap_between_levels_at_gamma_ev": 4.939, "failures": [], "structure_from_the_learned_potential": {"cubic_cell_side_angstrom": 11.043, "positions_angstrom": {"Hf": [[7.301, 1.425, 10.801], [10.463, 6.189, 8.07], [5.015, 1.491, 2.784], [2.811, 10.792, 4.986], [10.233, 3.453, 5.848], [7.374, 6.817, 9.064]], "La": [[0.708, 0.737, 7.682], [7.344, 5.769, 5.108], [10.732, 9.114, 10.555], [8.985, 8.841, 6.446], [8.306, 3.204, 2.689], [1.351, 3.133, 2.564], [4.065, 5.6, 3.213], [7.568, 3.645, 8.127]], "O": [[2.906, 7.662, 1.512], [6.106, 10.536, 2.552], [2.098, 4.307, 4.554], [1.127, 1.451, 0.906], [6.5, 0.444, 9.253], [7.206, 10.407, 6.272], [6.128, 5.563, 8.112], [0.743, 2.488, 9.424], [1.042, 3.101, 6.894], [6.227, 2.019, 7.023], [10.639, 10.288, 6.027], [6.647, 1.938, 3.92], [8.166, 3.566, 5.572], [4.212, 7.763, 7.845], [2.012, 5.128, 1.763], [0.405, 5.307, 9.877], [8.651, 0.091, 3.967], [6.232, 2.309, 1.218], [7.893, 5.419, 10.613], [1.172, 10.642, 3.578], [9.51, 7.183, 9.625], [9.495, 1.517, 6.287], [5.89, 7.392, 5.884], [5.494, 7.495, 2.523], [4.698, 10.355, 5.394], [5.151, 5.342, 0.804], [3.706, 1.742, 10.186], [1.335, 5.657, 7.416], [4.333, 9.682, 0.026], [2.179, 9.796, 6.663], [3.499, 4.104, 7.46], [3.077, 6.668, 5.351], [3.19, 9.211, 3.581], [10.26, 0.153, 9.728], [9.88, 4.287, 7.734], [3.244, 1.345, 7.191], [8.837, 1.136, 1.258], [1.374, 1.293, 5.334], [10.314, 3.639, 0.988], [3.88, 3.055, 1.967], [4.594, 10.226, 8.372], [8.928, 5.736, 2.024], [3.674, 0.22, 1.943], [8.011, 8.197, 1.802], [10.197, 9.388, 2.219], [1.616, 7.814, 9.636], [6.395, 7.67, 10.66], [8.684, 2.545, 9.941], [0.048, 6.999, 0.956], [7.024, 8.689, 8.315], [10.352, 2.516, 3.895], [0.564, 7.48, 3.739], [6.677, 5.043, 2.939], [10.98, 7.532, 6.659], [1.957, 10.609, 9.386], [5.922, 2.909, 9.699], [8.662, 7.682, 4.483], [8.528, 6.526, 7.338], [3.715, 1.66, 4.365], [1.441, 9.764, 0.779], [10.458, 5.21, 4.944], [7.431, 10.372, 0.173], [3.014, 4.724, 10.212], [5.082, 4.837, 5.27]], "Zr": [[2.637, 0.294, 0.174], [9.693, 7.455, 2.843], [2.855, 2.897, 5.834], [4.395, 5.94, 6.783], [7.507, 1.243, 5.605], [10.481, 1.842, 10.802], [8.128, 10.265, 2.134], [1.421, 8.911, 2.563], [6.842, 6.415, 1.37], [9.865, 5.45, 0.181], [4.573, 3.609, 0.095], [1.728, 4.098, 8.671], [1.097, 6.323, 5.399], [10.608, 0.45, 4.489], [2.741, 9.018, 8.398], [4.826, 1.371, 8.426], [5.552, 9.188, 6.673], [2.013, 6.361, 0.216], [6.02, 9.573, 9.941], [4.557, 9.195, 2.062]]}}, "structure_relaxed_by_dft": {"cubic_cell_side_angstrom": 10.923, "positions_angstrom": {"Hf": [[7.205, 1.354, 10.667], [10.65, 6.331, 8.179], [4.965, 1.521, 2.753], [2.804, 10.789, 4.95], [10.376, 3.475, 5.601], [7.291, 6.65, 8.932]], "La": [[0.552, 0.744, 7.551], [7.312, 5.705, 5.252], [10.225, 8.979, 10.705], [8.869, 8.755, 6.466], [8.194, 3.175, 2.768], [1.496, 2.959, 2.586], [4.125, 5.692, 3.199], [7.807, 3.525, 8.031]], "O": [[2.936, 7.619, 1.471], [6.044, 10.487, 2.585], [1.465, 4.168, 4.771], [1.149, 1.366, 0.937], [6.348, 0.429, 9.113], [7.111, 10.279, 6.197], [6.131, 5.419, 7.803], [0.709, 2.397, 9.399], [1.189, 2.98, 6.961], [6.257, 2.099, 6.955], [10.362, 10.275, 5.853], [6.426, 2.028, 4.007], [8.24, 3.549, 5.248], [4.085, 7.594, 7.884], [2.032, 5.104, 1.883], [0.463, 5.2, 9.885], [8.469, 0.316, 3.883], [6.227, 2.285, 1.234], [7.823, 5.227, 10.428], [1.384, 10.708, 3.368], [9.36, 7.074, 9.633], [9.331, 1.803, 6.537], [5.539, 7.158, 5.737], [5.602, 7.572, 2.47], [4.718, 10.314, 5.174], [5.187, 5.338, 0.803], [3.636, 1.801, 10.002], [1.785, 5.652, 7.41], [4.191, 9.551, 10.845], [2.094, 9.627, 6.457], [3.658, 3.698, 7.697], [3.01, 6.587, 5.209], [3.202, 9.121, 3.532], [10.104, 0.044, 9.61], [10.163, 4.489, 7.46], [3.341, 1.182, 6.761], [8.783, 0.956, 1.221], [1.157, 1.303, 5.248], [10.208, 3.53, 1.016], [3.892, 3.096, 1.9], [4.511, 10.084, 8.119], [8.765, 5.599, 2.042], [3.682, 0.248, 1.801], [8.276, 8.092, 1.626], [10.14, 9.418, 2.666], [1.161, 7.715, 9.326], [6.365, 7.566, 10.517], [8.647, 2.445, 9.85], [0.029, 6.9, 1.089], [6.878, 8.5, 8.118], [10.276, 2.429, 3.745], [0.672, 7.441, 3.753], [6.522, 5.124, 3.097], [0.092, 7.513, 6.635], [2.006, 10.526, 9.128], [5.982, 2.88, 9.597], [8.38, 7.719, 4.453], [8.585, 6.491, 7.336], [3.456, 1.779, 4.134], [1.316, 9.618, 0.676], [10.093, 5.406, 4.631], [7.231, 10.192, 0.186], [3.029, 4.747, 10.192], [4.393, 4.413, 5.28]], "Zr": [[2.607, 0.245, 0.042], [9.666, 7.197, 3.057], [2.936, 2.958, 5.799], [4.16, 5.794, 6.842], [7.484, 1.256, 5.563], [10.371, 1.713, 10.782], [7.995, 10.115, 2.184], [1.424, 8.876, 2.523], [6.828, 6.401, 1.375], [9.74, 5.326, 0.246], [4.617, 3.607, 0.052], [1.762, 3.95, 8.674], [1.08, 6.232, 5.345], [10.538, 0.338, 4.181], [2.519, 8.834, 8.207], [4.753, 1.468, 8.228], [5.41, 9.069, 6.489], [1.975, 6.253, 0.32], [5.865, 9.425, 9.716], [4.5, 9.169, 1.996]]}}, "run_times": ["melt and quench on the learned potential PET-MAD-S 1.6 (with VASP's single points, to correct its pressure), 6 runs (98 to 103 atoms): 5,036 to 7,458 s each on 4 vCPUs (AMD EPYC, Intel Xeon).", "r²SCAN+rVV10 relaxation in VASP, 6 runs (98 to 103 atoms): 370 to 1,302 s each on 16 vCPUs (AMD EPYC, Intel Xeon).", "r²SCAN response to a field in VASP, 4 runs (98 to 103 atoms): 2,287 to 4,194 s each on 16 vCPUs (AMD EPYC, Intel Xeon).", "r²SCAN+rVV10 force constants in VASP, 4 runs (98 to 103 atoms): 674 to 1,115 s each on 16 vCPUs (AMD EPYC, Intel Xeon).", "r²SCAN+rVV10 elastic constants in VASP, 6 runs (98 to 103 atoms): 945 to 2,199 s each on 16 vCPUs (AMD EPYC, Intel Xeon).", "HSE06 levels in VASP, 4 runs (98 to 103 atoms): 312 to 545 s each on 16 vCPUs (AMD EPYC).", "r²SCAN optical spectrum in VASP, 4 runs (98 to 103 atoms): 688 to 1,455 s each on 16 vCPUs (AMD EPYC, Intel Xeon)."]}